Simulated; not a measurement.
{"formula": "K3B3O4(OH)4·2H2O", "space_group": "Cmc2_1", "property": "Bader charges", "method": {"name": "r²SCAN, with Bader's analysis of the density", "program": "our DFT code", "known_error": "In our tests on over 100 crystals, our DFT code's and VASP's mean charges of an element differed by 0.01 e in the median, and by about 0.3 e at most, in perchlorates, where our DFT code's match a calculation with all the electrons."}, "notes": ["Sites are numbered by element in the order of the structure's list, and are given only where an element's atoms differ by 0.05 e or more.", "A Bader charge is not an oxidation state: in a salt it's usually smaller, and in an alloy it also counts how the atoms share the space.", "Our own script averages the atoms' charges, and gives any maximum of the density on a bond between two like atoms of a non-metal or metalloid to those atoms.", "The remaining notes are on the crystal's structure and ground state.", "The gap in r²SCAN is typically 20 to 30% too narrow, by our tests."], "values": {"mean_charges_e": {"K": 0.88, "H": 0.61, "B": 2.42, "O": -1.48}, "charges_of_unlike_sites_e": {"O1": -1.64, "O2": -1.55, "O3": -1.64, "O4": -1.44, "O5": -1.3, "O6": -1.42}, "mean_basin_volumes_Å3": {"K": 19.3, "H": 1.7, "B": 1.4, "O": 16.0}}, "structure": {"cell": {"a": 13.612, "b": 7.797, "c": 8.989}, "sites": [["K", "4a", 0, 0.0623, 0], ["K", "8b", 0.2116, 0.4519, 0.0077], ["H", "8b", 0.0776, 0.272, 0.5356], ["H", "8b", 0.1007, 0.2225, 0.7596], ["H", "8b", 0.1601, 0.0484, 0.77], ["H", "8b", 0.2321, 0.2184, 0.2403], ["B", "4a", 0, 0.4779, 0.7421], ["B", "8b", 0.092, 0.2522, 0.3052], ["O", "4a", 0, 0.1685, 0.2745], ["O", "4a", 0, 0.3115, 0.697], ["O", "8b", 0.0882, 0.438, 0.2657], ["O", "8b", 0.1249, 0.2319, 0.4616], ["O", "8b", 0.1592, 0.1672, 0.8077], ["O", "8b", 0.169, 0.1677, 0.2122]], "relaxed_in": "r²SCAN", "starting_structure": "a measured one from the Crystallography Open Database"}, "ground_state": {"method": "r²SCAN", "program": "our DFT code", "energy_above_hull_meV_per_atom": 0, "magnetic_order": "none"}, "run_times": {"this_property": ["Our DFT code, r²SCAN single point with Bader charges (48 atoms, 90 k-points): 37 s on 16 vCPUs (AMD EPYC)."]}}